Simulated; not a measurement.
{"formula": "Sr4PCl5", "space_group": "Immm", "property": "Bader charges", "method": {"name": "r²SCAN+rVV10, with Bader's analysis of the density", "program": "our DFT code", "known_error": "In our tests on over 100 crystals, our DFT code's and VASP's mean charges of an element differed by 0.01 e in the median, and by about 0.3 e at most, in perchlorates, where our DFT code's match a calculation with all the electrons."}, "notes": ["Sites are numbered by element in the order of the structure's list, and are given only where an element's atoms differ by 0.05 e or more.", "A Bader charge is not an oxidation state: in a salt it's usually smaller, and in an alloy it also counts how the atoms share the space.", "Our own script averages the atoms' charges, and gives any maximum of the density on a bond between two like atoms of a non-metal or metalloid to those atoms.", "The remaining notes are on the crystal's structure and ground state.", "The gap of a halide in r²SCAN+rVV10 is typically 25 to 35% too narrow, by our tests."], "caution": "The crystal's structure or ground state is in some doubt; see the notes after the results.", "structure": {"cell": {"a": 4.444, "b": 7.999, "c": 16.793}, "sites": [["Sr", "4g", 0, 0.2534, 0], ["Sr", "4i", 0, 0, 0.3168], ["P", "2c", 0.5, 0.5, 0], ["Cl", "2b", 0, 0.5, 0.5], ["Cl", "8l", 0, 0.2508, 0.1729]], "relaxed_in": "r²SCAN+rVV10", "starting_structure": "a calculated one from the Alexandria database"}, "values": {"mean_charges_e": {"Sr": 1.56, "P": -2.01, "Cl": -0.84}, "charges_of_unlike_sites_e": {"Sr1": 1.52, "Sr2": 1.59}, "mean_basin_volumes_Å3": {"Sr": 19.4, "P": 40.8, "Cl": 34.7}}, "ground_state": {"method": "r²SCAN+rVV10", "program": "our DFT code", "energy_above_hull_meV_per_atom": 28, "magnetic_order": "none"}, "notes_on_the_results": {"notes": ["The basins leave out 2% of the cell, where the density is under 0.001 electrons per bohr³.", "The remaining notes are on the crystal's structure and ground state.", "The crystal's relaxation moved far from the starting structure.", "The crystal's relaxation began in space group C2/m with 10 atoms in the primitive cell, and ended within 0.03 Å of the higher symmetry of space group Immm."]}, "run_times": {"this_property": ["Our DFT code, r²SCAN+rVV10 single point with Bader charges (10 atoms, 135 k-points): 9 s on 16 vCPUs (Intel Xeon)."]}}